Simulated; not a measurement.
{"material": "Pt₂Ga₃ on AlN(0001)", "family": "contacts to nitride semiconductors", "design": {"semiconductor": "AlN", "face": "(0001)", "contact": "Pt2Ga3"}, "name": "Pt₂Ga₃ on AlN(0001)", "semiconductor": "AlN", "semiconductor_face": "(0001)", "contact": "Pt2Ga3", "contact_structure": "relaxed from COD 7221119", "contact_space_group": "P-3m1", "spin": "none, so any magnetic order is left out", "terminating_element": null, "segregated_element": null, "method": "Periodic cells of alternating semiconductor and contact, each with two interfaces and its own orientation of the contact, which takes the strain. The learned potential PET-MAD chose each cell's endings and arrangement. Our DFT code then relaxed all but the semiconductor's middle in r²SCAN (PAW, 480 eV). A barrier joins r²SCAN's Fermi level to the bulk's HSE06 band edges through the electrostatic potential in that middle, with spin–orbit coupling in the valence edge. It is the named face's, and the interface energy is the mean of that face's and the opposite one's. The interface energy is against the bulk semiconductor and the strained contact, whose strain energy is the learned potential's, at the chemical potentials given, which are in the middle of any range that is left free, and against the pure element for any added atoms. That with no reservoir has each cell at the potentials that favour it least, of those that the two crystals allow. A relaxation has settled once its forces are under 0.12 eV/Å and the next step promises under 0.03 eV, or once they are under 0.35 eV/Å and two steps have gained under 0.03 eV.", "check_against_measurements": {"summary": "This method failed its comparison with measurements on such contacts. Against published electron barriers of 13 contacts on GaN and AlN, it was 1.16 eV off (root mean square), though studies of n-type and p-type layers differ by more than that among themselves. Within one study, the difference between two contacts was 1.00 eV off, which is worse than the 0.42 eV of predicting none. AlGaN₂, BN, most compounds and interface energies are unchecked. That comparison came before the search was made to favour stoichiometric faces, and a rerun of most of its cases was still worse than predicting none. The calculated gaps of GaN and AlN are 3.15 and 5.61 eV, against a measured 3.43 (Liu et al., MRS Proceedings) and 6.02 (Physical Review B 82, 075208, 2010). So these values are this method's, and aren't known to be a real contact's.", "properties": {}}, "notes": ["on this polar face the barrier is rough, as the potential's slope in the semiconductor's middle is followed in a straight line to the face", "every interface is clean and at 0 K; the search lets the outer 3 to 4 Å of each crystal mix, which for a reactive metal can take up most or all of the contact, as that may be only 11 Å thick", "the search is short and can miss the lowest arrangement, and the barriers have no image lowering or band bending", "the k-mesh is shifted to leave out the zone's centre, so states at a band's very edge aren't sampled; a negative barrier means that the Fermi level lies in the band, and its size is rough", "VASP supplied the band edges' small steps from the k-mesh to the true extrema, and the spin–orbit shift", "in choosing the cells, any more or less N than a stoichiometric face has was priced at whichever end of the semiconductor's range of chemical potentials favours it least", "the search could add or remove outer atoms, so the element that meets the contact needn't be the one that usually ends this face"], "electron_barrier_eV": 2.91, "hole_barrier_eV": 2.7, "hse06_band_gap_eV": 5.61, "interface_energy_J_per_m2": 1.89, "interface_energy_with_no_reservoir_J_per_m2": 2.05, "values_are": "means over the cells", "cells_without_a_result": 0, "barrier_standard_error_eV": 0.3, "barrier_standard_error_is": "from these cells' scatter", "chemical_potentials_against_the_elements_eV": {"Al": -1.63, "N": -1.63, "Pt": -0.8, "Ga": -0.54}, "cells": [{"contact_face": "(0001)", "contact_strains_percent": [-3.3, -3.3], "area_angstrom2": 58.5, "formula": "Al63Ga34N63Pt24", "electron_barrier_eV": 3.21, "hole_barrier_eV": 2.39, "interface_energy_J_per_m2": 1.81, "rough_electron_barrier_at_the_opposite_face_eV": 2.66, "k_mesh": [4, 4, 1], "largest_force_eV_per_angstrom": 0.03, "relaxation_settled": true, "thickest_mixed_layer_angstrom": 0.0, "contact_atoms": 58, "contact_atoms_over_3.6_angstrom_from_the_semiconductors": 43, "structure_from_the_learned_potential": {"lattice_angstrom": [[-1.553, 8.069, 0.0], [-6.212, -5.38, 0.0], [-1.075, -4.366, 39.125]], "species": ["Pt", "Pt", "Pt", "Pt", "Ga", "Ga", "Ga", "Ga", "Pt", "Pt", "Pt", "Pt", "Ga", "Ga", "Ga", "Ga", "Ga", "Ga", "N", "N", "N", "N", "N", "N", "N", "Al", "Al", "Al", "Al", "Al", "Al", "Al", "N", "N", "N", "N", "N", "N", "N", "Al", "Al", "Al", "Al", "Al", "Al", "Al", "N", "N", "N", "N", "N", "N", "N", "Al", "Al", "Al", "Al", "Al", "Al", "Al", "N", "N", "N", "N", "N", "N", "N", "Al", "Al", "Al", "Al", "Al", "Al", "Al", "N", "N", "N", "N", "N", "N", "N", "Al", "Al", "Al", "Al", "Al", "Al", "Al", "N", "N", "N", "N", "N", "N", "N", "Al", "Al", "Al", "Al", "Al", "Al", "Al", "N", "N", "N", "N", "N", "N", "N", "Al", "Al", "Al", "Al", "Al", "Al", "Al", "N", "N", "N", "N", "N", "N", "N", "Al", "Al", "Al", "Al", "Al", "Al", "Al", "N", "N", "N", "N", "N", "N", "N", "Al", "Al", "Al", "Al", "Al", "Al", "Al", "Pt", "Pt", "Pt", "Pt", "Ga", "Ga", "Ga", "Ga", "Pt", "Pt", "Pt", "Pt", "Ga", "Ga", "Ga", "Ga", "Ga", "Ga", "Ga", "Ga", "Pt", "Pt", "Pt", "Pt", "Ga", "Ga", "Ga", "Ga", "Pt", "Pt", "Pt", "Pt", "Ga", "Ga", "Ga", "Ga", "Ga", "Ga", "Ga", "Ga"], "cartesian_positions_angstrom": [[-0.354, 0.766, -15.789], [-1.226, 4.912, -15.779], [-3.644, -1.946, -15.718], [-4.369, 2.156, -15.736], [-3.521, 4.423, -14.801], [-6.348, -2.39, -14.506], [-6.62, 1.514, -14.454], [-2.451, 1.235, -14.388], [-1.401, -1.156, -13.853], [-5.848, 3.782, -13.821], [-4.8, -0.263, -13.809], [-1.604, 2.633, -12.35], [-0.124, 0.421, -12.298], [-4.25, 2.71, -12.258], [-4.89, -2.539, -12.233], [-2.838, 5.109, -12.182], [-2.957, 0.055, -12.173], [-6.517, -0.383, -12.116], [-6.204, -5.358, -10.329], [-4.645, 2.67, -10.307], [-4.662, -2.662, -10.295], [-3.109, 5.361, -10.255], [-3.092, -0.018, -10.253], [-6.235, -0.016, -10.219], [-1.561, 2.695, -10.136], [-6.214, 1.8, -9.723], [-4.669, 4.475, -9.692], [-1.525, -0.905, -9.682], [-6.22, -3.578, -9.66], [-4.659, -0.888, -9.648], [-3.099, 1.791, -9.645], [-1.568, 4.465, -9.586], [-6.212, 1.798, -7.816], [-4.665, 4.481, -7.802], [-1.544, -0.898, -7.795], [-4.655, -0.898, -7.774], [-6.199, -3.592, -7.773], [-3.117, 1.783, -7.762], [-1.558, 4.488, -7.724], [-4.667, 2.688, -7.175], [-7.757, 2.686, -7.173], [-6.209, 0.011, -7.167], [-4.658, -2.693, -7.164], [-3.1, -0.005, -7.164], [-1.553, 2.68, -7.164], [-3.116, 5.382, -7.162], [-4.658, -2.691, -5.277], [-6.208, 0.004, -5.278], [-3.103, -0.004, -5.277], [-4.662, 2.691, -5.284], [0.001, -0.005, -5.282], [-1.552, 2.684, -5.275], [-3.113, 5.38, -5.276], [-6.212, -3.589, -4.675], [-1.553, 4.482, -4.68], [-4.658, -0.897, -4.674], [-6.211, 1.794, -4.672], [-1.552, -0.898, -4.672], [-3.108, 1.792, -4.677], [-4.661, 4.482, -4.671], [-6.212, -3.586, -2.781], [-1.553, 4.483, -2.781], [-4.659, -0.897, -2.781], [-6.212, 1.793, -2.781], [-1.553, -0.897, -2.781], [-3.106, 1.793, -2.781], [-4.659, 4.483, -2.781], [-4.659, -2.69, -2.193], [-6.212, 0.0, -2.193], [-3.106, 0.0, -2.193], [-4.659, 2.69, -2.193], [0.0, 0.0, -2.193], [-1.553, 2.69, -2.193], [-3.106, 5.38, -2.193], [-4.659, -2.69, -0.294], [-6.212, 0.0, -0.294], [-3.106, 0.0, -0.294], [-4.659, 2.69, -0.294], [0.0, 0.0, -0.294], [-1.553, 2.69, -0.294], [-3.106, 5.38, -0.294], [-6.212, -3.586, 0.294], [-1.553, 4.483, 0.294], [-4.659, -0.897, 0.294], [-6.212, 1.793, 0.294], [-1.553, -0.897, 0.294], [-3.106, 1.793, 0.294], [-4.659, 4.483, 0.294], [-6.212, -3.586, 2.193], [-1.553, 4.483, 2.193], [-4.659, -0.897, 2.193], [-6.212, 1.793, 2.193], [-1.553, -0.897, 2.193], [-3.106, 1.793, 2.193], [-4.659, 4.483, 2.193], [-4.659, -2.69, 2.781], [-6.212, 0.0, 2.781], [-3.106, 0.0, 2.781], [-4.659, 2.69, 2.781], [0.0, 0.0, 2.781], [-1.553, 2.69, 2.781], [-3.106, 5.38, 2.781], [-4.658, -2.692, 4.688], [-6.215, 0.005, 4.686], [-3.109, 0.001, 4.688], [-4.662, 2.685, 4.686], [0.006, 0.0, 4.686], [-1.553, 2.69, 4.686], [-3.104, 5.383, 4.688], [-6.213, -3.588, 5.266], [-1.55, 4.483, 5.266], [-4.667, -0.896, 5.26], [-6.212, 1.794, 5.284], [-1.549, -0.888, 5.26], [-3.107, 1.796, 5.267], [-4.654, 4.476, 5.259], [-4.641, 4.47, 7.166], [-1.549, -0.872, 7.167], [-4.679, -0.904, 7.167], [-1.551, 4.484, 7.175], [-6.212, -3.586, 7.175], [-3.105, 1.794, 7.176], [-6.211, 1.796, 7.209], [-3.099, 5.403, 7.712], [-4.643, -2.705, 7.714], [-3.128, -0.004, 7.716], [-1.552, 2.692, 7.752], [-6.224, -0.003, 7.776], [-6.21, -5.364, 7.778], [-4.647, 2.684, 7.778], [-3.093, 5.469, 9.613], [-4.59, -2.746, 9.617], [-3.189, -0.034, 9.619], [-1.552, 2.693, 9.674], [-6.251, -0.02, 9.718], [-6.212, -5.333, 9.722], [-4.617, 2.67, 9.723], [-4.713, -0.98, 10.244], [-4.56, 4.483, 10.245], [-1.599, -0.81, 10.247], [-1.622, 4.484, 10.297], [-3.066, 1.733, 10.299], [-6.181, -3.523, 10.305], [-6.211, 1.796, 10.314], [-5.424, -2.271, 12.511], [-3.048, 4.534, 12.51], [-2.349, 0.502, 12.512], [-6.19, 1.815, 12.802], [-4.655, -0.02, 13.039], [-2.334, 6.786, 13.048], [-5.374, 4.066, 13.061], [-1.539, 2.721, 13.08], [-3.088, -1.763, 14.328], [-6.183, -4.412, 14.349], [-3.832, 2.239, 14.352], [-7.016, -0.431, 14.355], [-5.417, -2.184, 15.328], [-3.114, 4.498, 15.331], [-2.286, 0.462, 15.329], [-6.193, 1.825, 15.403], [-3.089, -1.769, 16.845], [-6.192, -4.438, 16.856], [-3.845, 2.265, 16.859], [-6.981, -0.43, 16.858], [-3.095, 4.509, 17.907], [-6.19, 1.824, 17.912], [-2.306, 0.468, 17.901], [-5.416, -2.211, 17.901], [-5.422, 4.072, 18.857], [-2.315, 6.753, 18.863], [-4.625, 0.028, 18.853], [-1.548, 2.705, 18.874], [-3.084, -1.76, 19.856], [-6.187, -4.46, 19.835], [-3.897, 2.272, 19.857], [-6.954, -0.42, 19.779], [-3.064, 4.507, 20.844], [-6.221, 1.803, 20.884], [-2.311, 0.51, 20.857], [-5.421, -2.218, 20.87], [-3.066, -1.768, 22.381], [-6.137, -4.454, 22.413], [-3.964, 2.321, 22.428], [-6.951, -0.419, 22.337]]}, "structure_relaxed_in_r2scan": {"lattice_angstrom": [[-1.553, 8.069, 0.0], [-6.212, -5.38, 0.0], [-0.983, -4.35, 39.143]], "species": ["Pt", "Pt", "Pt", "Pt", "Ga", "Ga", "Ga", "Ga", "Pt", "Pt", "Pt", "Pt", "Ga", "Ga", "Ga", "Ga", "Ga", "Ga", "N", "N", "N", "N", "N", "N", "N", "Al", "Al", "Al", "Al", "Al", "Al", "Al", "N", "N", "N", "N", "N", "N", "N", "Al", "Al", "Al", "Al", "Al", "Al", "Al", "N", "N", "N", "N", "N", "N", "N", "Al", "Al", "Al", "Al", "Al", "Al", "Al", "N", "N", "N", "N", "N", "N", "N", "Al", "Al", "Al", "Al", "Al", "Al", "Al", "N", "N", "N", "N", "N", "N", "N", "Al", "Al", "Al", "Al", "Al", "Al", "Al", "N", "N", "N", "N", "N", "N", "N", "Al", "Al", "Al", "Al", "Al", "Al", "Al", "N", "N", "N", "N", "N", "N", "N", "Al", "Al", "Al", "Al", "Al", "Al", "Al", "N", "N", "N", "N", "N", "N", "N", "Al", "Al", "Al", "Al", "Al", "Al", "Al", "N", "N", "N", "N", "N", "N", "N", "Al", "Al", "Al", "Al", "Al", "Al", "Al", "Pt", "Pt", "Pt", "Pt", "Ga", "Ga", "Ga", "Ga", "Pt", "Pt", "Pt", "Pt", "Ga", "Ga", "Ga", "Ga", "Ga", "Ga", "Ga", "Ga", "Pt", "Pt", "Pt", "Pt", "Ga", "Ga", "Ga", "Ga", "Pt", "Pt", "Pt", "Pt", "Ga", "Ga", "Ga", "Ga", "Ga", "Ga", "Ga", "Ga"], "cartesian_positions_angstrom": [[-0.432, 0.702, -15.779], [-1.322, 4.923, -15.781], [-3.896, -1.987, -15.668], [-4.471, 2.178, -15.731], [-3.632, 4.47, -14.768], [-6.397, -2.381, -14.533], [-6.673, 1.48, -14.387], [-2.514, 1.269, -14.412], [-1.495, -1.16, -13.837], [-5.934, 3.795, -13.785], [-4.735, -0.179, -13.695], [-1.588, 2.59, -12.328], [-0.139, 0.397, -12.284], [-4.284, 2.737, -12.253], [-4.927, -2.495, -12.228], [-2.825, 5.086, -12.185], [-2.895, 0.176, -12.121], [-6.545, -0.351, -12.104], [-6.203, -5.36, -10.311], [-4.647, 2.679, -10.283], [-4.664, -2.654, -10.282], [-3.104, 5.368, -10.236], [-3.084, -0.004, -10.216], [-6.227, -0.015, -10.191], [-1.556, 2.692, -10.102], [-6.211, 1.801, -9.72], [-4.669, 4.484, -9.699], [-1.522, -0.906, -9.676], [-6.215, -3.577, -9.661], [-4.655, -0.882, -9.649], [-3.1, 1.803, -9.631], [-1.565, 4.469, -9.593], [-6.21, 1.8, -7.797], [-4.663, 4.485, -7.789], [-1.542, -0.895, -7.774], [-4.65, -0.898, -7.758], [-6.196, -3.592, -7.757], [-3.116, 1.788, -7.739], [-1.556, 4.489, -7.714], [-4.666, 2.694, -7.176], [-7.754, 2.687, -7.173], [-6.206, 0.012, -7.173], [-4.655, -2.691, -7.166], [-3.098, -0.003, -7.164], [-1.549, 2.683, -7.17], [-3.113, 5.382, -7.166], [-4.656, -2.689, -5.27], [-6.206, 0.005, -5.273], [-3.101, -0.003, -5.268], [-4.662, 2.694, -5.276], [0.003, -0.003, -5.274], [-1.55, 2.686, -5.268], [-3.112, 5.382, -5.27], [-6.21, -3.588, -4.679], [-1.552, 4.484, -4.686], [-4.657, -0.895, -4.678], [-6.21, 1.794, -4.676], [-1.55, -0.897, -4.676], [-3.106, 1.794, -4.682], [-4.659, 4.483, -4.675], [-6.212, -3.586, -2.781], [-1.553, 4.483, -2.781], [-4.659, -0.897, -2.781], [-6.212, 1.793, -2.781], [-1.553, -0.897, -2.781], [-3.106, 1.793, -2.781], [-4.659, 4.483, -2.781], [-4.659, -2.69, -2.193], [-6.212, 0.0, -2.193], [-3.106, 0.0, -2.193], [-4.659, 2.69, -2.193], [0.0, 0.0, -2.193], [-1.553, 2.69, -2.193], [-3.106, 5.38, -2.193], [-4.659, -2.69, -0.294], [-6.212, 0.0, -0.294], [-3.106, 0.0, -0.294], [-4.659, 2.69, -0.294], [0.0, 0.0, -0.294], [-1.553, 2.69, -0.294], [-3.106, 5.38, -0.294], [-6.212, -3.586, 0.294], [-1.553, 4.483, 0.294], [-4.659, -0.897, 0.294], [-6.212, 1.793, 0.294], [-1.553, -0.897, 0.294], [-3.106, 1.793, 0.294], [-4.659, 4.483, 0.294], [-6.212, -3.586, 2.193], [-1.553, 4.483, 2.193], [-4.659, -0.897, 2.193], [-6.212, 1.793, 2.193], [-1.553, -0.897, 2.193], [-3.106, 1.793, 2.193], [-4.659, 4.483, 2.193], [-4.659, -2.69, 2.781], [-6.212, 0.0, 2.781], [-3.106, 0.0, 2.781], [-4.659, 2.69, 2.781], [0.0, 0.0, 2.781], [-1.553, 2.69, 2.781], [-3.106, 5.38, 2.781], [-4.657, -2.698, 4.68], [-6.217, 0.001, 4.679], [-3.108, -0.004, 4.68], [-4.661, 2.68, 4.677], [0.005, -0.005, 4.678], [-1.554, 2.686, 4.678], [-3.104, 5.379, 4.679], [-6.215, -3.594, 5.271], [-1.552, 4.478, 5.274], [-4.669, -0.901, 5.262], [-6.212, 1.79, 5.29], [-1.549, -0.894, 5.267], [-3.108, 1.79, 5.273], [-4.651, 4.47, 5.264], [-4.634, 4.458, 7.157], [-1.548, -0.881, 7.163], [-4.684, -0.914, 7.153], [-1.557, 4.476, 7.173], [-6.215, -3.595, 7.167], [-3.107, 1.784, 7.17], [-6.212, 1.788, 7.206], [-3.102, 5.398, 7.74], [-4.638, -2.719, 7.715], [-3.132, -0.018, 7.728], [-1.555, 2.681, 7.77], [-6.226, -0.015, 7.79], [-6.211, -5.371, 7.8], [-4.645, 2.672, 7.799], [-3.095, 5.476, 9.629], [-4.573, -2.77, 9.582], [-3.203, -0.053, 9.603], [-1.554, 2.679, 9.671], [-6.256, -0.034, 9.711], [-6.208, -5.335, 9.73], [-4.614, 2.649, 9.728], [-4.721, -1.012, 10.238], [-4.557, 4.462, 10.26], [-1.607, -0.792, 10.271], [-1.632, 4.469, 10.308], [-3.057, 1.699, 10.318], [-6.16, -3.509, 10.308], [-6.212, 1.773, 10.322], [-5.407, -2.254, 12.487], [-3.019, 4.536, 12.527], [-2.369, 0.521, 12.544], [-6.212, 1.886, 12.805], [-4.698, 0.016, 13.039], [-2.356, 6.813, 13.118], [-5.342, 4.137, 13.173], [-1.504, 2.725, 13.053], [-3.105, -1.683, 14.383], [-6.133, -4.36, 14.417], [-3.81, 2.302, 14.382], [-7.029, -0.374, 14.409], [-5.42, -2.108, 15.353], [-3.125, 4.579, 15.349], [-2.258, 0.541, 15.346], [-6.165, 1.885, 15.427], [-3.102, -1.702, 16.888], [-6.179, -4.353, 16.908], [-3.834, 2.329, 16.886], [-6.968, -0.368, 16.899], [-3.083, 4.578, 17.907], [-6.178, 1.9, 17.927], [-2.299, 0.537, 17.913], [-5.412, -2.13, 17.938], [-5.399, 4.123, 18.855], [-2.3, 6.809, 18.863], [-4.62, 0.1, 18.88], [-1.571, 2.76, 18.899], [-3.074, -1.724, 19.876], [-6.179, -4.41, 19.855], [-3.934, 2.299, 19.975], [-6.958, -0.384, 19.815], [-3.072, 4.554, 20.858], [-6.27, 1.848, 20.94], [-2.302, 0.557, 20.86], [-5.399, -2.17, 20.876], [-3.057, -1.732, 22.405], [-6.164, -4.402, 22.434], [-4.068, 2.32, 22.524], [-6.969, -0.446, 22.352]]}}, {"contact_face": "(10-10)", "contact_strains_percent": [2.7, -2.5], "area_angstrom2": 66.8, "formula": "Al72Ga35N72Pt25", "electron_barrier_eV": 2.61, "hole_barrier_eV": 3.0, "interface_energy_J_per_m2": 1.97, "rough_electron_barrier_at_the_opposite_face_eV": 2.39, "k_mesh": [6, 2, 1], "largest_force_eV_per_angstrom": 0.064, "relaxation_settled": true, "thickest_mixed_layer_angstrom": 0.0, "contact_atoms": 60, "contact_atoms_over_3.6_angstrom_from_the_semiconductors": 41, "structure_from_the_learned_potential": {"lattice_angstrom": [[0.0, 5.38, 0.0], [-12.424, 0.0, 0.0], [2.094, -1.21, 37.342]], "species": ["Ga", "Ga", "Pt", "Pt", "Pt", "Ga", "Pt", "Pt", "Pt", "Ga", "Ga", "Ga", "Ga", "Ga", "Ga", "N", "N", "N", "N", "N", "N", "N", "N", "Al", "Al", "Al", "Al", "Al", "Al", "Al", "Al", "N", "N", "N", "N", "N", "N", "N", "N", "Al", "Al", "Al", "Al", "Al", "Al", "Al", "Al", "N", "N", "N", "N", "N", "N", "N", "N", "Al", "Al", "Al", "Al", "Al", "Al", "Al", "Al", "N", "N", "N", "N", "N", "N", "N", "N", "Al", "Al", "Al", "Al", "Al", "Al", "Al", "Al", "N", "N", "N", "N", "N", "N", "N", "N", "Al", "Al", "Al", "Al", "Al", "Al", "Al", "Al", "N", "N", "N", "N", "N", "N", "N", "N", "Al", "Al", "Al", "Al", "Al", "Al", "Al", "Al", "N", "N", "N", "N", "N", "N", "N", "N", "Al", "Al", "Al", "Al", "Al", "Al", "Al", "Al", "N", "N", "N", "N", "N", "N", "N", "N", "Al", "Al", "Al", "Al", "Al", "Al", "Al", "Al", "N", "N", "N", "N", "N", "N", "N", "N", "Al", "Al", "Al", "Al", "Al", "Al", "Al", "Al", "Pt", "Pt", "Pt", "Pt", "Ga", "Ga", "Pt", "Ga", "Ga", "Ga", "Pt", "Pt", "Ga", "Ga", "Ga", "Ga", "Ga", "Ga", "Pt", "Pt", "Pt", "Pt", "Pt", "Pt", "Ga", "Ga", "Ga", "Ga", "Ga", "Ga", "Ga", "Ga", "Ga", "Pt", "Pt", "Pt", "Pt", "Pt", "Pt", "Ga", "Ga", "Ga", "Ga", "Ga", "Ga"], "cartesian_positions_angstrom": [[-8.725, 1.561, -14.351], [-3.749, 1.566, -14.368], [-0.022, 4.38, -13.926], [-8.259, 4.545, -13.967], [-4.18, 4.546, -13.968], [-0.015, 1.498, -13.796], [-6.233, 1.439, -13.68], [-2.135, 2.597, -12.809], [-10.33, 2.592, -12.782], [-2.572, 0.107, -12.264], [-9.864, 0.098, -12.253], [-6.216, 4.983, -12.208], [-4.689, 2.766, -12.196], [-7.765, 2.768, -12.192], [-12.437, 3.743, -11.551], [-1.465, 2.736, -10.271], [-3.048, 0.013, -10.308], [-9.377, 0.011, -10.303], [-10.955, 2.732, -10.267], [-6.213, 5.37, -10.282], [-4.652, 2.701, -10.261], [-7.774, 2.7, -10.258], [-12.425, 5.25, -10.19], [-3.052, 1.82, -9.736], [-9.372, 1.817, -9.729], [-12.424, 1.686, -9.68], [-4.629, 4.512, -9.688], [-7.796, 4.511, -9.685], [-6.212, 1.791, -9.682], [-1.582, 4.485, -9.555], [-10.845, 4.482, -9.555], [-3.096, 1.795, -7.825], [-9.327, 1.794, -7.82], [-0.0, 1.764, -7.781], [-4.65, 4.496, -7.804], [-7.774, 4.495, -7.803], [-6.212, 1.797, -7.802], [-1.569, 4.478, -7.708], [-10.856, 4.476, -7.708], [-7.772, 2.694, -7.194], [-4.651, 2.695, -7.196], [-6.212, 0.003, -7.186], [-1.552, 2.67, -7.162], [-10.873, 2.669, -7.16], [-9.308, 0.014, -7.153], [-3.118, 0.016, -7.154], [-0.001, 5.368, -7.136], [-9.31, 0.005, -5.271], [-10.87, 2.679, -5.273], [-6.212, 5.381, -5.293], [-7.766, 2.691, -5.297], [-3.114, 5.385, -5.272], [-4.658, 2.691, -5.298], [-0.0, -0.006, -5.259], [-1.554, 2.68, -5.274], [-10.867, 4.479, -4.674], [-0.001, 1.788, -4.667], [-7.761, 4.482, -4.677], [-9.314, 1.795, -4.67], [-4.663, 4.482, -4.678], [-6.212, 1.795, -4.685], [-1.558, 4.479, -4.675], [-3.11, 1.795, -4.671], [-10.871, 4.483, -2.781], [0.0, 1.793, -2.781], [-7.765, 4.483, -2.781], [-9.318, 1.793, -2.781], [-4.659, 4.483, -2.781], [-6.212, 1.793, -2.781], [-1.553, 4.483, -2.781], [-3.106, 1.793, -2.781], [-9.318, 0.0, -2.193], [-10.871, 2.69, -2.193], [-6.212, 5.38, -2.193], [-7.765, 2.69, -2.193], [-3.106, 5.38, -2.193], [-4.659, 2.69, -2.193], [0.0, 0.0, -2.193], [-1.553, 2.69, -2.193], [-9.318, 0.0, -0.294], [-10.871, 2.69, -0.294], [-6.212, 5.38, -0.294], [-7.765, 2.69, -0.294], [-3.106, 5.38, -0.294], [-4.659, 2.69, -0.294], [0.0, 0.0, -0.294], [-1.553, 2.69, -0.294], [-10.871, 4.483, 0.294], [0.0, 1.793, 0.294], [-7.765, 4.483, 0.294], [-9.318, 1.793, 0.294], [-4.659, 4.483, 0.294], [-6.212, 1.793, 0.294], [-1.553, 4.483, 0.294], [-3.106, 1.793, 0.294], [-10.871, 4.483, 2.193], [0.0, 1.793, 2.193], [-7.765, 4.483, 2.193], [-9.318, 1.793, 2.193], [-4.659, 4.483, 2.193], [-6.212, 1.793, 2.193], [-1.553, 4.483, 2.193], [-3.106, 1.793, 2.193], [-9.318, 0.0, 2.781], [-10.871, 2.69, 2.781], [-6.212, 5.38, 2.781], [-7.765, 2.69, 2.781], [-3.106, 5.38, 2.781], [-4.659, 2.69, 2.781], [0.0, 0.0, 2.781], [-1.553, 2.69, 2.781], [-9.31, 0.0, 4.686], [-10.866, 2.691, 4.68], [-6.212, 5.373, 4.695], [-7.764, 2.692, 4.697], [-3.114, 5.381, 4.686], [-4.661, 2.692, 4.697], [-0.0, 0.002, 4.688], [-1.557, 2.691, 4.68], [-10.862, 4.484, 5.25], [0.0, 1.804, 5.25], [-7.765, 4.485, 5.281], [-9.318, 1.791, 5.263], [-4.659, 4.485, 5.281], [-6.212, 1.786, 5.26], [-1.562, 4.484, 5.25], [-3.106, 1.792, 5.263], [-1.564, 4.488, 7.154], [-10.859, 4.487, 7.154], [-12.423, 1.817, 7.156], [-6.211, 1.773, 7.169], [-9.321, 1.789, 7.178], [-3.101, 1.79, 7.179], [-4.652, 4.487, 7.222], [-7.771, 4.485, 7.222], [0.0, 0.01, 7.669], [-4.666, 2.668, 7.727], [-7.758, 2.667, 7.728], [-10.868, 2.705, 7.734], [-1.554, 2.705, 7.733], [-3.083, 0.01, 7.772], [-9.34, 0.01, 7.773], [-6.212, 5.381, 7.783], [-0.002, 0.013, 9.544], [-4.689, 2.635, 9.642], [-7.737, 2.632, 9.644], [-10.862, 2.715, 9.663], [-1.558, 2.715, 9.662], [-9.366, 0.02, 9.744], [-3.057, 0.022, 9.744], [-6.211, 5.347, 9.75], [-7.803, 4.423, 10.201], [-4.62, 4.425, 10.202], [0.0, 1.782, 10.205], [-3.093, 1.85, 10.281], [-9.332, 1.846, 10.292], [-10.966, 4.494, 10.32], [-1.46, 4.492, 10.321], [-6.212, 1.762, 10.39], [-12.404, 0.319, 12.36], [-12.404, 3.048, 12.41], [-4.033, 3.343, 12.445], [-8.351, 3.34, 12.452], [-8.268, 0.406, 12.621], [-4.116, 0.411, 12.627], [-6.195, 1.589, 13.168], [-10.49, 4.331, 13.44], [-1.895, 4.337, 13.43], [-6.193, 4.269, 13.496], [-10.212, 1.545, 13.516], [-2.174, 1.55, 13.531], [-12.399, 1.999, 14.715], [-8.221, 2.338, 14.83], [-4.183, 2.354, 14.818], [-10.293, 0.432, 15.9], [-2.084, 0.445, 15.907], [-6.21, 0.474, 15.877], [-10.388, 3.318, 15.943], [-1.996, 3.33, 15.919], [-6.21, 3.342, 15.988], [-12.386, 1.443, 17.187], [-4.148, 1.45, 17.184], [-8.266, 1.439, 17.217], [-12.403, 4.314, 17.208], [-4.091, 4.315, 17.178], [-8.312, 4.306, 17.242], [-2.029, 2.384, 18.345], [-6.223, 2.396, 18.404], [-10.338, 2.386, 18.419], [-12.346, 0.434, 19.63], [-4.126, 0.429, 19.601], [-8.32, 0.438, 19.663], [-12.379, 3.286, 19.66], [-4.113, 3.266, 19.585], [-8.309, 3.292, 19.679], [-2.048, 1.484, 20.789], [-6.194, 1.483, 20.822], [-10.34, 1.456, 20.903], [-2.056, 4.281, 20.784], [-6.182, 4.276, 20.795], [-10.35, 4.32, 21.042], [-4.119, 2.476, 22.095], [-8.274, 2.499, 22.193], [-12.413, 2.493, 22.171]]}, "structure_relaxed_in_r2scan": {"lattice_angstrom": [[0.0, 5.38, 0.0], [-12.424, 0.0, 0.0], [2.142, -1.205, 37.331]], "species": ["Ga", "Ga", "Pt", "Pt", "Pt", "Ga", "Pt", "Pt", "Pt", "Ga", "Ga", "Ga", "Ga", "Ga", "Ga", "N", "N", "N", "N", "N", "N", "N", "N", "Al", "Al", "Al", "Al", "Al", "Al", "Al", "Al", "N", "N", "N", "N", "N", "N", "N", "N", "Al", "Al", "Al", "Al", "Al", "Al", "Al", "Al", "N", "N", "N", "N", "N", "N", "N", "N", "Al", "Al", "Al", "Al", "Al", "Al", "Al", "Al", "N", "N", "N", "N", "N", "N", "N", "N", "Al", "Al", "Al", "Al", "Al", "Al", "Al", "Al", "N", "N", "N", "N", "N", "N", "N", "N", "Al", "Al", "Al", "Al", "Al", "Al", "Al", "Al", "N", "N", "N", "N", "N", "N", "N", "N", "Al", "Al", "Al", "Al", "Al", "Al", "Al", "Al", "N", "N", "N", "N", "N", "N", "N", "N", "Al", "Al", "Al", "Al", "Al", "Al", "Al", "Al", "N", "N", "N", "N", "N", "N", "N", "N", "Al", "Al", "Al", "Al", "Al", "Al", "Al", "Al", "N", "N", "N", "N", "N", "N", "N", "N", "Al", "Al", "Al", "Al", "Al", "Al", "Al", "Al", "Pt", "Pt", "Pt", "Pt", "Ga", "Ga", "Pt", "Ga", "Ga", "Ga", "Pt", "Pt", "Ga", "Ga", "Ga", "Ga", "Ga", "Ga", "Pt", "Pt", "Pt", "Pt", "Pt", "Pt", "Ga", "Ga", "Ga", "Ga", "Ga", "Ga", "Ga", "Ga", "Ga", "Pt", "Pt", "Pt", "Pt", "Pt", "Pt", "Ga", "Ga", "Ga", "Ga", "Ga", "Ga"], "cartesian_positions_angstrom": [[-8.768, 1.578, -14.283], [-3.808, 1.568, -14.335], [-0.092, 4.395, -13.966], [-8.301, 4.549, -13.933], [-4.215, 4.55, -13.946], [-0.04, 1.523, -13.815], [-6.277, 1.43, -13.607], [-2.171, 2.619, -12.802], [-10.38, 2.625, -12.686], [-2.572, 0.127, -12.297], [-9.88, 0.127, -12.242], [-6.227, 4.957, -12.184], [-4.701, 2.774, -12.18], [-7.795, 2.79, -12.165], [-12.489, 3.821, -11.606], [-1.465, 2.748, -10.221], [-3.047, 0.02, -10.298], [-9.374, 0.015, -10.274], [-10.929, 2.727, -10.218], [-6.214, 5.362, -10.243], [-4.653, 2.694, -10.238], [-7.774, 2.693, -10.226], [-12.425, 5.264, -10.17], [-3.045, 1.823, -9.746], [-9.366, 1.812, -9.714], [-12.416, 1.71, -9.688], [-4.623, 4.51, -9.693], [-7.798, 4.506, -9.68], [-6.211, 1.786, -9.682], [-1.583, 4.493, -9.549], [-10.848, 4.478, -9.558], [-3.096, 1.796, -7.806], [-9.32, 1.792, -7.786], [0.004, 1.765, -7.762], [-4.647, 4.495, -7.789], [-7.772, 4.492, -7.779], [-6.209, 1.797, -7.782], [-1.569, 4.483, -7.688], [-10.854, 4.477, -7.692], [-7.768, 2.692, -7.192], [-4.647, 2.694, -7.201], [-6.209, 0.002, -7.191], [-1.549, 2.671, -7.171], [-10.871, 2.67, -7.164], [-9.306, 0.012, -7.152], [-3.117, 0.019, -7.156], [0.002, 5.372, -7.14], [-9.309, 0.004, -5.26], [-10.869, 2.681, -5.265], [-6.21, 5.38, -5.286], [-7.763, 2.692, -5.285], [-3.114, 5.387, -5.263], [-4.656, 2.693, -5.29], [0.001, -0.004, -5.25], [-1.553, 2.681, -5.269], [-10.866, 4.479, -4.68], [0.0, 1.789, -4.673], [-7.759, 4.483, -4.682], [-9.313, 1.795, -4.676], [-4.662, 4.483, -4.683], [-6.209, 1.795, -4.691], [-1.557, 4.48, -4.682], [-3.108, 1.797, -4.677], [-10.871, 4.483, -2.781], [0.0, 1.793, -2.781], [-7.765, 4.483, -2.781], [-9.318, 1.793, -2.781], [-4.659, 4.483, -2.781], [-6.212, 1.793, -2.781], [-1.553, 4.483, -2.781], [-3.106, 1.793, -2.781], [-9.318, 0.0, -2.193], [-10.871, 2.69, -2.193], [-6.212, 5.38, -2.193], [-7.765, 2.69, -2.193], [-3.106, 5.38, -2.193], [-4.659, 2.69, -2.193], [0.0, 0.0, -2.193], [-1.553, 2.69, -2.193], [-9.318, 0.0, -0.294], [-10.871, 2.69, -0.294], [-6.212, 5.38, -0.294], [-7.765, 2.69, -0.294], [-3.106, 5.38, -0.294], [-4.659, 2.69, -0.294], [0.0, 0.0, -0.294], [-1.553, 2.69, -0.294], [-10.871, 4.483, 0.294], [0.0, 1.793, 0.294], [-7.765, 4.483, 0.294], [-9.318, 1.793, 0.294], [-4.659, 4.483, 0.294], [-6.212, 1.793, 0.294], [-1.553, 4.483, 0.294], [-3.106, 1.793, 0.294], [-10.871, 4.483, 2.193], [0.0, 1.793, 2.193], [-7.765, 4.483, 2.193], [-9.318, 1.793, 2.193], [-4.659, 4.483, 2.193], [-6.212, 1.793, 2.193], [-1.553, 4.483, 2.193], [-3.106, 1.793, 2.193], [-9.318, 0.0, 2.781], [-10.871, 2.69, 2.781], [-6.212, 5.38, 2.781], [-7.765, 2.69, 2.781], [-3.106, 5.38, 2.781], [-4.659, 2.69, 2.781], [0.0, 0.0, 2.781], [-1.553, 2.69, 2.781], [-9.31, -0.002, 4.678], [-10.866, 2.688, 4.673], [-6.212, 5.371, 4.685], [-7.764, 2.691, 4.688], [-3.113, 5.378, 4.678], [-4.66, 2.691, 4.688], [0.001, 0.0, 4.679], [-1.557, 2.688, 4.673], [-10.863, 4.481, 5.259], [0.001, 1.801, 5.258], [-7.764, 4.484, 5.29], [-9.318, 1.788, 5.271], [-4.659, 4.484, 5.29], [-6.212, 1.783, 5.267], [-1.56, 4.482, 5.258], [-3.105, 1.789, 5.271], [-1.56, 4.482, 7.147], [-10.862, 4.481, 7.148], [-12.423, 1.811, 7.148], [-6.212, 1.768, 7.161], [-9.319, 1.785, 7.171], [-3.103, 1.787, 7.17], [-4.653, 4.482, 7.21], [-7.769, 4.481, 7.211], [0.001, 0.007, 7.694], [-4.667, 2.665, 7.746], [-7.756, 2.664, 7.748], [-10.868, 2.697, 7.754], [-1.553, 2.698, 7.754], [-3.082, 0.004, 7.788], [-9.34, 0.002, 7.791], [-6.211, 5.375, 7.809], [0.0, 0.013, 9.548], [-4.693, 2.629, 9.634], [-7.732, 2.628, 9.636], [-10.857, 2.699, 9.654], [-1.562, 2.702, 9.653], [-9.367, 0.005, 9.723], [-3.055, 0.01, 9.719], [-6.21, 5.338, 9.75], [-7.809, 4.419, 10.229], [-4.61, 4.42, 10.227], [0.001, 1.786, 10.244], [-3.099, 1.837, 10.293], [-9.322, 1.831, 10.298], [-10.965, 4.478, 10.328], [-1.46, 4.481, 10.329], [-6.212, 1.757, 10.396], [-12.408, 0.313, 12.383], [-12.4, 3.066, 12.45], [-4.051, 3.35, 12.447], [-8.336, 3.347, 12.458], [-8.274, 0.448, 12.634], [-4.12, 0.448, 12.638], [-6.198, 1.584, 13.27], [-10.452, 4.333, 13.456], [-1.934, 4.336, 13.429], [-6.196, 4.282, 13.512], [-10.24, 1.55, 13.564], [-2.15, 1.555, 13.562], [-12.403, 2.122, 14.782], [-8.234, 2.32, 14.852], [-4.178, 2.324, 14.829], [-10.304, 0.471, 15.94], [-2.088, 0.485, 15.936], [-6.213, 0.493, 15.922], [-10.365, 3.35, 15.962], [-2.023, 3.368, 15.915], [-6.21, 3.359, 15.979], [-12.399, 1.464, 17.209], [-4.154, 1.471, 17.21], [-8.264, 1.458, 17.249], [-12.408, 4.329, 17.212], [-4.098, 4.326, 17.187], [-8.305, 4.316, 17.252], [-2.039, 2.405, 18.366], [-6.228, 2.414, 18.433], [-10.338, 2.393, 18.438], [-12.367, 0.477, 19.638], [-4.146, 0.441, 19.619], [-8.303, 0.47, 19.685], [-12.386, 3.318, 19.647], [-4.125, 3.276, 19.599], [-8.306, 3.313, 19.693], [-2.088, 1.49, 20.837], [-6.178, 1.494, 20.892], [-10.336, 1.472, 20.924], [-2.062, 4.277, 20.797], [-6.188, 4.274, 20.833], [-10.354, 4.337, 21.013], [-4.116, 2.469, 22.112], [-8.274, 2.484, 22.21], [-12.429, 2.486, 22.133]]}}], "notes_on_the_results": {"notes": ["the search could add or remove atoms at the chemical potentials given, as if from a reservoir, and the interface energy includes what that gained; had the two crystals been their only source, with pure elements left over, the same cells would give 2.05 J/m², or less if those elements reacted in turn"]}, "run_times": ["structure search with the learned potential PET-MAD, 2 runs (184 to 204 atoms): 892 to 1,009 s each on 16 vCPUs (AMD EPYC).", "r²SCAN relaxation in our DFT code, 2 runs (184 to 204 atoms): 408 to 562 s each on 16 vCPUs (AMD EPYC, Intel Xeon).", "r²SCAN single point in our DFT code (184 atoms): 1,657 s on 16 vCPUs (Intel Xeon).", "r²SCAN single point in our DFT code (204 atoms): 210 s on 16 vCPUs (Intel Xeon)."]}